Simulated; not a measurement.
{"formula": "C12H14MoO3Si", "space_group": "P-1", "property": "orbital make-up of the electronic states", "method": {"name": "r²SCAN+rVV10, with Löwdin's projections of the states", "program": "our DFT code", "known_error": "In our tests on 61 crystals, our DFT code and VASP agreed within 0.05 eV on a centre and 1 point on a share nine times in ten, but another choice of orbitals often changes a share by 10 to 60% of itself, and typically moves a centre by 0.1 eV, or by 0.3 for an early metal's d and 0.7 for a metal's p."}, "notes": ["Our DFT code projects the states on free atoms' orbitals, made orthogonal by Löwdin's method, and our own script averages over energy, so counts and shares are approximate.", "A shell's centre is the mean energy of the middle 80% of its filled states, over all its element's atoms, and its marks are the means around their 10% and 90% points. Its count includes its share of the bonds, so a formally empty shell has one too.", "What a shell has below the lowest energy that is counted, as in the 2s bands of N, O and F, is left out, so its count can be short.", "Energies are from the valence-band top, and states are counted down to −12 eV. A shell may have gaps between its marks, so its centre is a mean and needn't be a level. Weight in a distant band can pull a mark far out, and the centre too.", "The shares of the highest filled and the lowest empty state are means over any states that are degenerate with them. Those within 0.3 eV can differ, since a flatter band nearby can outweigh that state.", "The rest of the states lies in shells that aren't named, such as most elements' outer s, or in no orbital, as between the atoms. Most metals' empty p shells aren't projected on, so their neighbours' counts and shares take in part of that weight.", "The remaining notes are on the crystal's structure and ground state.", "In a crystal of molecules, the gap in r²SCAN+rVV10 was typically 35 to 45% narrower than by G₀W₀ in our tests."], "structure": {"cell": {"a": 6.272, "b": 6.747, "c": 16.049, "alpha": 83.94, "beta": 78.85, "gamma": 77.02}, "sites": [["Mo", "2i", 0.2511, 0.037, 0.3309], ["H", "2i", 0.048, 0.4289, 0.8585], ["H", "2i", 0.1018, 0.0914, 0.0326], ["H", "2i", 0.1236, 0.9488, 0.8878], ["H", "2i", 0.1463, 0.0884, 0.7257], ["H", "2i", 0.0851, 0.6042, 0.0348], ["H", "2i", 0.079, 0.1677, 0.1364], ["H", "2i", 0.1779, 0.1082, 0.5692], ["H", "2i", 0.1565, 0.7529, 0.4979], ["H", "2i", 0.2275, 0.439, 0.1083], ["H", "2i", 0.3841, 0.3839, 0.9087], ["H", "2i", 0.4009, 0.1192, 0.904], ["H", "2i", 0.4448, 0.361, 0.7494], ["H", "2i", 0.4696, 0.2118, 0.9921], ["H", "2i", 0.477, 0.374, 0.5936], ["Si", "2i", 0.2233, 0.7957, 0.1291], ["C", "2i", 0.0185, 0.1639, 0.6082], ["C", "2i", 0.0012, 0.8464, 0.3019], ["C", "2i", 0.0236, 0.2865, 0.3288], ["C", "2i", 0.0541, 0.0493, 0.1001], ["C", "2i", 0.1104, 0.5832, 0.1009], ["C", "2i", 0.1693, 0.7579, 0.4295], ["C", "2i", 0.2061, 0.776, 0.2487], ["C", "2i", 0.3896, 0.1565, 0.4064], ["C", "2i", 0.3777, 0.6865, 0.3776], ["C", "2i", 0.3947, 0.6949, 0.2889], ["C", "2i", 0.431, 0.1724, 0.2395], ["C", "2i", 0.48, 0.2319, 0.923], ["O", "2i", 0.1202, 0.5716, 0.6735], ["O", "2i", 0.4756, 0.2253, 0.4511], ["O", "2i", 0.4642, 0.7434, 0.8147]], "relaxed_in": "r²SCAN+rVV10", "starting_structure": "a measured one from the Crystallography Open Database"}, "values": {"filled_shells": {"Mo 4d": {"electrons_per_atom": 5.2, "centre_eV": -1.66, "lower_mark_eV": -6.4, "upper_mark_eV": 0.0}, "H 1s": {"electrons_per_atom": 0.6, "centre_eV": -5.17, "lower_mark_eV": -8.7, "upper_mark_eV": -3.3}, "Si 3p": {"electrons_per_atom": 1.5, "centre_eV": -3.08, "lower_mark_eV": -6.3, "upper_mark_eV": -1.9}, "C 2p": {"electrons_per_atom": 2.9, "centre_eV": -4.87, "lower_mark_eV": -8.4, "upper_mark_eV": -2.1}, "O 2p": {"electrons_per_atom": 4.5, "centre_eV": -5.88, "lower_mark_eV": -8.7, "upper_mark_eV": -2.5}}, "shares_within_0.3_eV_of_the_valence_band_top_percent": {"Mo 4d": 55, "C 2p": 22, "O 2p": 20, "the rest": 2}, "shares_within_0.3_eV_of_the_conduction_band_bottom_percent": {"C 2p": 85, "O 2p": 7, "Mo 4d": 1, "Si 3p": 1, "the rest": 6}, "shares_of_the_highest_filled_state_percent": {"Mo 4d": 52, "C 2p": 25, "O 2p": 21, "the rest": 2}, "shares_of_the_lowest_empty_state_percent": {"C 2p": 84, "O 2p": 7, "Mo 4d": 1, "Si 3p": 1, "H 1s": 1, "the rest": 7}}, "ground_state": {"method": "r²SCAN+rVV10", "program": "our DFT code", "energy_above_hull_meV_per_atom": 300, "magnetic_order": "none"}, "notes_on_the_results": {"notes": ["The remaining notes are on the crystal's structure and ground state.", "Its volume ends 9% smaller than in the measured structure from which it began. The calculation leaves out thermal and zero-point expansion."]}, "run_times": {"this_property": ["Our DFT code, r²SCAN+rVV10 single point with density of states (62 atoms, 48 k-points, 324-point k-mesh for the density of states): 4.5 min on 16 vCPUs (Intel Xeon)."]}}